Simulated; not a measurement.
{"formula": "Mo", "space_group": "Im-3m", "property": "phonon spectrum", "method": {"name": "harmonic phonons by finite displacements in r²SCAN", "program": "The DFT code for the forces and phonopy 4.13 for the interpolation, with our own scripts for the force constants and sums", "known_error": "In our tests on crystals that r²SCAN makes metals without moments, the entropy at 298 K was typically 2% from the measured one and at worst 13% too low (13 crystals), the highest optical frequency at Γ, without any longitudinal shift, typically 4% and at worst 14% (14), and the zone's boundary wasn't tested."}, "notes": ["The force constants are from frozen waves at 8 distinct wavevectors, on a superlattice that is at least 10 Å across.", "The electrons are smeared by 0.15 eV, which weakens any anomaly that comes from the Fermi surface.", "The sums over the modes are given whether or not the crystal survives to each temperature, and leave out anharmonicity, thermal expansion and the electrons' part.", "The k-points can move a metal's low modes far: in our tests a denser mesh raised one by half in one metal, and made a large imaginary one real in another.", "An instability that the Fermi surface causes between the calculated wavevectors could be missed, as could a weak one to a uniform strain.", "The Debye temperature is that of a Debye spectrum with the same mean frequency, and can lie far from the usual one, which rests on the sound waves.", "The dispersion's lines are in the reciprocal axes of the conventional cell, and run from Γ up to the wave that doubles the primitive cell. A point with * is interpolated, which is least sure for the lowest branches, and can make a real mode imaginary."], "structure": {"cell": {"a": 3.151}, "sites": [["Mo", "2a", 0, 0, 0]], "relaxed_in": "r²SCAN", "starting_structure": "a measured one from the Crystallography Open Database"}, "values": {"has_imaginary_modes": false, "highest_frequency_cm-1": 268, "frequencies_at_zone_boundary_cm-1": {"N": [142, 204, 268], "H": [158, 158, 158]}, "dispersion_cm-1": {"(ζ, 0, 0)": {"ζ = 0": [0, 0, 0], "ζ = 1/4*": [93, 93, 152], "ζ = 1/2": [150, 150, 246], "ζ = 3/4*": [165, 165, 235], "ζ = 1": [158, 158, 158]}, "(ζ, ζ, 0)": {"ζ = 0": [0, 0, 0], "ζ = 1/8*": [68, 72, 112], "ζ = 1/4": [117, 138, 200], "ζ = 3/8*": [138, 186, 252], "ζ = 1/2": [142, 204, 268]}, "(ζ, ζ, ζ)": {"ζ = 0": [0, 0, 0], "ζ = 1/4*": [168, 168, 203], "ζ = 1/2": [216, 216, 216], "ζ = 3/4*": [214, 226, 226], "ζ = 1": [158, 158, 158]}}, "density_of_states": {"bin_width_cm-1": 20, "percent_of_modes": [0, 0, 0, 1, 1, 2, 5, 11, 16, 15, 19, 12, 15, 2]}, "mean_frequency_cm-1": 193, "debye_temperature_of_the_mean_frequency_K": 371, "widest_gap_cm-1": 0, "zero_point_energy_meV_per_atom": 35.9, "vibrational_free_energy_meV_per_atom": {"50 K": 36, "100 K": 34, "200 K": 20, "298 K": -5, "600 K": -123, "1000 K": -338}, "vibrational_entropy_J_per_K_mol_atoms": {"50 K": 1.2, "100 K": 7.1, "200 K": 19.5, "298 K": 28.4, "600 K": 45.1, "1000 K": 57.7}, "isochoric_heat_capacity_J_per_K_mol_atoms": {"50 K": 3.8, "100 K": 13.7, "200 K": 21.2, "298 K": 23.1, "600 K": 24.5, "1000 K": 24.8}, "isochoric_specific_heat_at_298_K_J_per_g_K": 0.241, "mean_on_site_force_constant_N_per_m": {"Mo": 221}, "rms_displacement_along_one_axis_at_298_K_Å": {"Mo": 0.053}, "rms_displacement_along_one_axis_at_0_K_Å": {"Mo": 0.031}}, "measured": ["The measured heat capacity is 24.1 J/(K·mol of atoms), at 298 K (quoted by the CRC Handbook of Chemistry and Physics, 2000).", "The measured standard entropy is 28.7 J/(K·mol of atoms), at 298 K (quoted by the CRC Handbook of Chemistry and Physics, 2000).", "A measured heat capacity is at constant pressure, and so tends to lie above one at constant volume. It also includes any share of the spins and of the conduction electrons.", "A measured entropy includes any share of the spins and of the conduction electrons, and what expansion adds, which a value at a fixed volume leaves out.", "Measured: Debye temperature 380 K (approximate value).", "Measured: Debye temperature 380 K (bcc, 298 K).", "Measured: Debye temperature 450 K (bcc).", "Measured: heat capacity 24 J/(mol K) (bcc, 298 K).", "Measured: heat capacity 5.68 cal/(mol K) (bcc, 293 K).", "Measured: standard entropy 28.58 J/(mol K) (bcc, 298 K).", "Measured: standard entropy 28.66 J/(mol K) (bcc, 298.15 K).", "Measured: standard entropy 6.8 cal/(mol K), or 28.5 J/(K·mol of atoms) (298 K)."], "ground_state": {"method": "r²SCAN", "program": "dft", "energy_above_hull_meV_per_atom": 0, "magnetic_order": "none"}, "notes_on_the_results": {"notes": ["The zone's boundary is listed only where a wave doubles the cell. The softest mode there moves the atoms mostly across the wavevector.", "The spectrum has no gap wider than 6 cm⁻¹."]}, "run_times": {"this_property": ["r²SCAN single point, 4 runs: from 3 s (1 atom, 16,384 k-points) to 19 s (2 atoms, 8,192 k-points) on 4 vCPUs (AMD EPYC), summing to 30 s.", "r²SCAN single point, 7 runs: from 18 s (2 atoms, 8,192 k-points) to 73 s (4 atoms, 4,096 k-points) on 16 vCPUs, summing to 5.6 min.", "phonopy, phonon spectrum and thermal properties from given force constants (1 atom): 3 s on 4 vCPUs (AMD EPYC).", "phonopy, phonon density of states from given force constants (1 atom): 2 s on 4 vCPUs (AMD EPYC).", "phonopy, phonon dispersion from given force constants (1 atom): 1 s on 4 vCPUs (AMD EPYC).", "Together these used 92 vCPU-minutes."]}}